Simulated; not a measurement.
{"formula": "CsCr2ThO8", "space_group": "P-1", "property": "orbital make-up of the electronic states", "method": {"name": "r²SCAN+U (U = 1 eV on Cr), with Löwdin's projections of the states", "program": "our DFT code", "known_error": "In our tests on eleven compounds of Cr to Ni, VASP's U, which acts on other orbitals than our DFT code's, gave the d states 1 to 9 points more of the valence edge, in one made the lowest empty state another band's, and moved the d states' centre up by up to 0.4 eV and the anion's p down by up to 0.6 in the five where those were compared, while another choice of orbitals often changes a share by 10 to 60% of itself."}, "notes": ["Our DFT code projects the states on free atoms' orbitals, made orthogonal by Löwdin's method, and our own script averages over energy, so counts and shares are approximate.", "A shell's centre is the mean energy of the middle 80% of its filled states, over all its element's atoms, and its marks are the means around their 10% and 90% points. Its count includes its share of the bonds, so a formally empty shell has one too.", "What a shell has below the lowest energy that is counted, as in the 2s bands of N, O and F, is left out, so its count can be short.", "Energies are from the valence-band top, and states are counted down to −12 eV, or −17 for Cs 5p. A shell may have gaps between its marks, so its centre is a mean and needn't be a level. Weight in a distant band can pull a mark far out, and the centre too.", "The U lowers the filled states of the shell that it acts on and raises the empty ones, so these figures depend on its size.", "The shares of the highest filled and the lowest empty state are means over any states that are degenerate with them. Those within 0.3 eV can differ, since a flatter band nearby can outweigh that state.", "In reality the 5f states of Th are much changed by spin–orbit coupling and by correlation, which are left out, so their figures are only a rough guide.", "The rest of the states lies in shells that aren't named, such as most elements' outer s, or in no orbital, as between the atoms. Most metals' empty p shells aren't projected on, so their neighbours' counts and shares take in part of that weight.", "The empty d shell of Cs isn't projected on, so the other atoms' shares take in part of that weight.", "The d shell of Th is wide enough to take in part of the neighbours' states, so its weight in the filled states can be too high.", "The f shell of Th is empty in the free atom, so its count is mixed in from other states, and its weight in the filled states depends much on the projection.", "These states are calculated without spin–orbit coupling, which would split Cs 5p, Th 5f and Th 6d.", "The remaining notes are on the crystal's structure and ground state.", "r²SCAN+U can choose the wrong magnetic order, or give one to a crystal that really has none.", "With a U, an order of the d orbitals can distort a crystal far more than it really does."], "caution": "The crystal's structure or ground state is in some doubt; see the notes after the results.", "values": {"filled_shells": {"Cs 5p": {"electrons_per_atom": 6.0, "centre_eV": -7.84, "lower_mark_eV": -8.0, "upper_mark_eV": -7.1}, "Cr 3d": {"electrons_per_atom": 3.9, "centre_eV": -5.4, "lower_mark_eV": -6.4, "upper_mark_eV": -3.1}, "Th 6d": {"electrons_per_atom": 1.3, "centre_eV": -4.76, "lower_mark_eV": -6.5, "upper_mark_eV": -2.6}, "Th 5f": {"electrons_per_atom": 0.6, "centre_eV": -3.84, "lower_mark_eV": -5.3, "upper_mark_eV": -2.2}, "O 2p": {"electrons_per_atom": 4.7, "centre_eV": -4.03, "lower_mark_eV": -6.0, "upper_mark_eV": -2.5}}, "shares_within_0.3_eV_of_the_valence_band_top_percent": {"Cr 3d": 46, "O 2p": 42, "Th 6d": 5, "Th 5f": 3, "the rest": 5}, "shares_within_0.3_eV_of_the_conduction_band_bottom_percent": {"Cr 3d": 53, "O 2p": 35, "Th 6d": 5, "Th 5f": 2, "the rest": 5}, "shares_of_the_highest_filled_state_percent": {"Cr 3d": 46, "O 2p": 44, "Th 5f": 3, "Th 6d": 3, "the rest": 5}, "shares_of_the_lowest_empty_state_percent": {"Cr 3d": 55, "O 2p": 30, "Th 6d": 9, "Th 5f": 1, "the rest": 5}}, "structure": {"cell": {"a": 5.894, "b": 10.138, "c": 10.21, "alpha": 119.44, "beta": 106.72, "gamma": 90.44}, "sites": [["Cs", "1a", 0, 0, 0], ["Cs", "1e", 0.5, 0.5, 0], ["Cr", "2i", 0.1233, 0.4608, 0.2523], ["Cr", "2i", 0.3655, 0.0334, 0.7327], ["Th", "2i", 0.2561, 0.265, 0.5031], ["O", "2i", 0.0395, 0.3576, 0.0617], ["O", "2i", 0.0646, 0.4209, 0.6681], ["O", "2i", 0.0992, 0.9264, 0.6675], ["O", "2i", 0.1626, 0.3364, 0.3261], ["O", "2i", 0.3375, 0.1569, 0.6697], ["O", "2i", 0.4067, 0.571, 0.3275], ["O", "2i", 0.4409, 0.0777, 0.3345], ["O", "2i", 0.4628, 0.1259, 0.9226]], "relaxed_in": "r²SCAN+U (U = 1 eV on Cr)", "starting_structure": "a calculated one from the Alexandria database"}, "ground_state": {"method": "r²SCAN+U", "program": "our DFT code", "energy_above_hull_meV_per_atom": 82, "magnetic_order": "antiferromagnetic"}, "notes_on_the_results": {"notes": ["The highest energy at which Cs 5p holds most of the states is −7.72 eV, and the next band begins 1.20 eV above that.", "The remaining notes are on the crystal's structure and ground state.", "The crystal's relaxation began in space group P-3m1 with 12 atoms in the primitive cell, and didn't keep that symmetry.", "Against the structure on which the magnetic orders were first compared, the lowest one's relaxation shifts atoms by up to 0.17 Å.", "The electrons with a U may settle in several states, and this is the lowest that a search found in this cell.", "In our tests on oxides of tetravalent or pentavalent Cr, so narrow a gap in r²SCAN with a U was typically a quarter of HSE06's. So it may be several times too narrow, though the only one that we could set against measurement was too wide."]}, "run_times": {"this_property": ["Our DFT code, r²SCAN+U single point with density of states (48 atoms, 54 k-points, 240-point k-mesh for the density of states, spin-polarised): 70 min on 16 vCPUs (Intel Xeon)."]}}